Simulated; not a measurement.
{"fragment": "H2", "formula": "H2", "covered_by": "C*, 14 in the cell, or 10.0 a nm²", "face": "Al₃Ta(110)", "about": "Part of a network of reactions for the thermal atomic layer deposition of Al3Ta on itself. The slab was cut from the crystal at rev-vdW-DF2's lattice (a = 3.846, c = 8.550 Å), and is 8.1 Å thick, with its lowest 57% of atoms held and Al outermost. In rev-vdW-DF2 it had the lowest surface energy of 23 endings of 9 low-index faces that aren't polar, each in its smallest cell, at chemical potentials midway between those of the film's equilibria with its two neighbouring solids. In rev-vdW-DF2's tests of this slab with Cl, CO and an adatom, a finer k-mesh than the energies' moved an energy of adsorption by up to 0.01 eV (0.7%), a wider cell (where the site was the same) by 0.01 eV (0.6%), and more held layers by 0.04 eV (2.3%), where the percentages are of those energies' mean size.", "method": "Plane-wave PAW DFT in our DFT code. rev-vdW-DF2 made the structures and vibrations, from starts that learned potentials proposed, and r²SCAN+rVV10, optB88-vdW and RPBE are single points on those structures. optB88-vdW is close kin to rev-vdW-DF2, so their agreement shows little. RPBE has no dispersion, so it binds large fragments too weakly, to the slab and to each other. A star marks what is adsorbed. Energies are electronic, with no zero-point energy unless they say so. PET-MAD ran with D3 dispersion. The slab is Al66Ta18, with its lowest 48 atoms held, in a cell of 1.40 nm² by 25 Å, with a dipole correction. Its k-mesh is 2×2 shifted for structures and 3×3 for energies, which are extrapolated from a Gaussian smearing of 0.2 eV. Each energy had a search for lower electronic states. rev-vdW-DF2's also tested for a magnet, and the other methods have spin only where it found one. In a bond or a structure the slab's atoms are marked (s) and the layer's (l), and z is from the slab's highest atom under the layer alone. Atoms count as bonded within 1.22 times the sum of their covalent radii plus 0.1 Å, and hollows of different stacking aren't told apart. Wavenumbers are with the slab held still, so by the reduced mass the stretch of a bond to one of its atoms is too low, by up to about half where that atom is much the lighter. The layer is held still too, so the stretch of a heavy atom's bond to one of its light atoms can be several times too low. The layer's copies are spectators, and whatever the equation names is added to them. Every structure has that same count, which stay whole on the slab but are arranged anew, and its energy is taken against the layer alone, as its own search arranged it, which needn't be the lowest way. What is added can squeeze the spectators into the rest of a small cell, which can cost more than on a wide face at this coverage. Only a metal atom that is added, bare or in a complex, may bond to spectators, and not if one of its ligands is their like. Any other bond to one counts as another species, and so as another step. Whether such a layer would form, or last at a process's temperature, isn't tested here.", "the_layer_alone_in_rev-vdW-DF2": {"copies_by_their_bonds": {"C to 4 Al and 1 Ta": 7, "C to 3 Al and 1 Ta": 3, "C to 5 Al and 2 Ta": 2, "C to 4 Al and 2 Ta": 1, "C to 5 Al and 1 Ta": 1}, "copies_under_a_slab_atom": 7, "it_rebuilds_the_face": "It moves atoms of the slab by up to about 1.6 Å."}, "known_errors": ["Against 9 binding energies of H, O and small molecules on Ru, Rh and Ir, derived from measurements, the mean absolute error was 0.33 eV (29% of the mean size) in rev-vdW-DF2, 0.49 (43%) in r²SCAN+rVV10, 0.33 (29%) in optB88-vdW and 0.29 (25%) in RPBE. In rev-vdW-DF2, all of them were too strong. RPBE's error is mostly that of NH₃ and two alkanes, which it binds too weakly or not at all. In rev-vdW-DF2, 7 differences between them of over 0.2 eV (0.61 on average) were 25% off, and 100% had the right sign. So rev-vdW-DF2 missed our pass mark (0.2 eV and 25%, with differences under 50% off and 85% right in sign). Trends between faces are barely tested. No measured case had a halogen, a precursor or a large ligand, or was on Mo or a compound.", "That check is of clean faces. Among spectators only two values were checked, water's binding among O on Ru and CO's barrier to burning among O on Rh (with 0.44 of a layer, against the measured 0.5), and the mean absolute error was 0.18 eV (20% of the mean size) in rev-vdW-DF2, 0.33 (37%) in r²SCAN+rVV10, 0.18 (21%) in optB88-vdW and 0.27 (30%) in RPBE. These are too few for a pass.", "A lower arrangement may exist. A fragment that is no step's reactant has seldom had such a start.", "Of 161 random states and tops on covered faces, a search twice as long from another seed found one lower by over 0.1 eV for 29 (18%), by 1.12 eV at most, and only a higher one for 25. It found one for 1 of the 2 that had none.", "In 14 random cases with no spin in the narrower cells, VASP's r²SCAN+rVV10 gave the saddles' heights over their two ends within 0.008 eV of this program's on average (1.0% of their mean size), and 0.04 eV at worst."], "search": "The learned potential PET-MAD relaxed 112 starts, and then 64 changes to the lowest. The starts brought the free molecule down onto the layer or into a hole in it, or took its poses from the clean face, so a lower form may lie behind a barrier. Some were set aside, as two spectators came within bonding distance (26 starts); one of the slab's atoms left its site (22 starts). Another learned potential relaxed the lowest again. DFT relaxed 7 of the proposed structures. The given state is from one that was taken from the path of a step.", "reaction": "H2(g) → H2*", "its_energy_eV": {"covered": {"rev-vdW-DF2": -0.05, "r²SCAN+rVV10": -0.05, "optB88-vdW": -0.06, "RPBE": 0.01, "range": "0.07 eV, of values near zero (0.01 eV without RPBE)", "signs": "too near zero to tell"}, "clean": {"rev-vdW-DF2": -0.06, "r²SCAN+rVV10": -0.05, "optB88-vdW": -0.07, "RPBE": 0.01}}, "rise_from_the_clean_face_eV": {"rev-vdW-DF2": 0.01, "r²SCAN+rVV10": 0.01, "optB88-vdW": 0.01, "RPBE": 0.0, "range": "0.01 eV, of values near zero (0.00 eV without RPBE)", "signs": "too near zero to tell"}, "in_rev-vdW-DF2": {"bonded": "it lies clear of the slab", "bonded_on_the_clean_face": "no bond to the slab", "bonds_to_the_slab_Å": "none, and the nearest contact is 3.60 Å", "own_bonds_Å": {"H1–H2": 0.75}, "bader_charge_e": "not given, as its basins were doubtful", "work_function_eV": {"the_layer_alone": 4.11, "with_it": 4.09}, "wavenumbers_cm-1": "57i 84 98 117 150 4271", "to_the_nearest_spectators_Å": ["H2–C(l) 4.02", "H1–C(l) 4.35", "H1–C(l) 4.87"], "structure_Å": "H1 0.00 0.00 2.14; H2 -0.74 0.09 2.22; C(l) -0.88 1.54 -1.53; C(l) 1.89 -1.45 -1.50; C(l) -0.75 -3.53 -1.13"}, "notes_on_the_results": {"doubts": ["H2*, with the layer, moves an atom of the slab by about 1.69 Å, so it doesn't simply lie on the face as that was cut."]}, "run_times": ["a search for a fragment's layers with the learned potential PET-MAD (102 atoms): 2,537 s on 16 vCPUs (AMD EPYC).", "anneals by molecular dynamics, and relaxations with a learned potential, and not DFT (98 atoms): 121 s on one shared H100.", "relaxations with a learned potential, and not DFT, 2 runs (98 to 100 atoms): 1 to 2 s each on one shared H100.", "rev-vdW-DF2 relaxation of a slab in our DFT code, 12 runs (98 to 100 atoms): 38 to 981 s each on 16 vCPUs (AMD EPYC, Intel Xeon).", "rev-vdW-DF2 single point on a slab in our DFT code, with a search for lower electronic states, 6 runs (98 to 100 atoms): 24 to 773 s each on 16 vCPUs (AMD EPYC, Intel Xeon).", "a search for a fragment's poses with the learned potential PET-MAD (86 atoms): 102 s on 16 vCPUs (AMD EPYC).", "a search for a fragment's poses among spectators with the learned potential PET-MAD (100 atoms): 1,160 s on 16 vCPUs (Intel Xeon).", "r²SCAN+rVV10 single point on a slab in our DFT code, with a search for lower electronic states, 3 runs (98 to 100 atoms): 143 to 362 s each on 16 vCPUs (AMD EPYC, Intel Xeon).", "optB88-vdW single point on a slab in our DFT code, with a search for lower electronic states, 3 runs (98 to 100 atoms): 64 to 71 s each on 16 vCPUs (AMD EPYC, Intel Xeon).", "RPBE single point on a slab in our DFT code, with a search for lower electronic states, 3 runs (98 to 100 atoms): 33 to 125 s each on 16 vCPUs (AMD EPYC, Intel Xeon).", "rev-vdW-DF2 force constants of an adsorbate by finite differences in our DFT code (100 atoms): 231 s on 16 vCPUs (AMD EPYC)."]}